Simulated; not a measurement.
{"formula": "VBO4", "space_group": "I-4", "property": "lattice thermal conductivity", "of": {"temperature_K": 300}, "method": {"name": "the phonons' Boltzmann equation by relaxation times, with three-phonon and isotope scattering, and wave-like tunnelling between branches, on forces from r²SCAN", "program": "The DFT code and phono3py 4.13, with our own scripts for the force constants", "known_error": "In our tests near 300 K, some in PBEsol, crystals that were too anharmonic for this method or had imaginary modes came out at 0.3 to 4 times the measured value."}, "notes": ["The crystal is taken as perfectly ordered, and any mixing of its elements on one kind of site, as in a solid solution, would usually lower the conductivity, and greatly if their masses differ widely.", "Wavevectors q are in the reciprocal axes of the conventional cell.", "The remaining notes are on the crystal's structure and ground state.", "In our tests on thirteen oxides of pentavalent V, the gap in r²SCAN was from 13% narrower than the measured one to 30% wider, and more often wider."], "caution": "Some of these results are doubtful; see the notes after them.", "values": {"conductivity_W_per_m_K": null}, "structure": {"cell": {"a": 4.823, "c": 7.226}, "sites": [["V", "2a", 0, 0, 0], ["B", "2c", 0, 0.5, 0.25], ["O", "8g", 0.0997, 0.2727, 0.1342]], "relaxed_in": "r²SCAN", "starting_structure": "a calculated one from the Materials Project"}, "ground_state": {"method": "r²SCAN", "program": "dft", "energy_above_hull_meV_per_atom": 17, "magnetic_order": "none"}, "notes_on_the_results": {"notes": ["The conductivity isn't settled, since the fitted force constants give imaginary phonons, among them one of 8i cm⁻¹ at the zone-boundary point q = (0, 0, 1) (in the Brillouin zone of I-4), with 78% of its kinetic energy on O and 18% on V, which may be the fit's error or a real instability.", "With the imaginary modes simply left out, phono3py gives 6.2 W/(m K) at 300 K, as a mean over directions, with principal values from 4.5 to 7.0. That is by relaxation times and tunnelling, and without four-phonon scattering. It may be far off, and counts as no value. In our test in DFT, five real crystals with modes of up to 110i cm⁻¹ came out at 0.3 to 1.9 times their measured conductivities.", "Its harmonic spectrum, by frozen waves, leaves it unsettled whether any mode is imaginary. The lowest came out at 14i cm⁻¹ at the zone-boundary point q = (0, 0, 1).", "The remaining notes are on the crystal's structure and ground state.", "Learned potentials relaxed some other structures of this formula and put them higher, and DFT didn't calculate them, so one may still be lower."]}, "run_times": {"this_property": ["Drawing of randomly displaced supercells: 1 s on 4 vCPUs (Intel Xeon).", "r²SCAN single point, 248 runs: from 3 s (24 atoms, 2×2×2 k-mesh) to 82 s (30 atoms, 12 k-points) on 4 vCPUs, summing to 42 min.", "r²SCAN DFPT permittivity and Born charges with their ground state (6 atoms, 5×5×5 k-mesh, further k-points of its own for the field's response): 8 s on 4 vCPUs (Intel Xeon 6975P-C).", "phono3py, harmonic phonons, after a fit of force constants to given forces (6 atoms, 1,694 q-points): 33 s on 16 vCPUs (AMD EPYC).", "phono3py, phonon Boltzmann transport by relaxation times with three-phonon scattering, after a fit of force constants to given forces (6 atoms, 1,694 q-points): 2.8 min on 16 vCPUs (AMD EPYC).", "Together these used 3.7 vCPU-hours."]}}